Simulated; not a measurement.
{"formula": "La6ZnAl3", "space_group": "P2_1/m", "property": "relaxed structure and formation energy", "method": {"name": "r²SCAN", "program": "dft", "known_error": "On alloys and other crystals with few anions or none in our tests, it missed measured formation enthalpies by 0.05 eV per atom and volumes by 1.5% on average. Its competing phases and elements may have used any of our builds. Put on one zero, their energies agreed within 0.13 meV per atom in nine of ten, but about one magnetic run in fifty ended in another state."}, "notes": ["The hull is built from a list of measured and predicted phases of these elements, in the same method. Most of those were relaxed by a learned potential and then loosely by DFT, which in a few left the potential's cell as it was.", "The states at the Fermi level are averaged over about 0.1 eV.", "A label such as La1 counts that element's sites, in the structure's order.", "The formation energy is relative to double hcp La, hcp Zn and fcc Al.", "Our list of phases has no other structure of this formula, so none was compared."], "structure": {"cell": {"a": 9.587, "b": 5.275, "c": 11.903, "beta": 107.25}, "sites": [["La", "2e", 0.0351, 0.25, 0.4187], ["La", "2e", 0.2458, 0.25, 0.0015], ["La", "2e", 0.3766, 0.25, 0.3569], ["La", "2e", 0.4036, 0.25, 0.6258], ["La", "2e", 0.6567, 0.25, 0.19], ["La", "2e", 0.8404, 0.25, 0.8309], ["Zn", "2e", 0.5379, 0.25, 0.9047], ["Al", "2e", 0.1187, 0.25, 0.7233], ["Al", "2e", 0.7305, 0.25, 0.529], ["Al", "2e", 0.9641, 0.25, 0.129]], "relaxed_in": "r²SCAN", "before_relaxation": {"source": "a calculated one from the Alexandria database", "space_group": "P2_1/m", "cell": {"a": 9.531, "b": 5.316, "c": 11.892, "beta": 107.68}, "sites": [["La", "2e", 0.0365, 0.25, 0.4154], ["La", "2e", 0.2464, 0.25, 0], ["La", "2e", 0.3754, 0.25, 0.3566], ["La", "2e", 0.4036, 0.25, 0.6268], ["La", "2e", 0.6602, 0.25, 0.1933], ["La", "2e", 0.8427, 0.25, 0.8282], ["Zn", "2e", 0.5387, 0.25, 0.9066], ["Al", "2e", 0.1197, 0.25, 0.7202], ["Al", "2e", 0.7316, 0.25, 0.5278], ["Al", "2e", 0.9632, 0.25, 0.125]]}}, "values": {"formation_energy_eV_per_atom": -0.309, "energy_above_hull_meV_per_atom": 48, "cohesive_energy_eV_per_atom": 3.89, "band_gap_eV": 0.0, "states_at_fermi_level_per_eV_per_atom": 0.79, "unenhanced_sommerfeld_coefficient_mJ_per_K2_per_mol_of_atoms": 1.87, "density_g_per_cm3": 5.66, "volume_Å3_per_atom": 28.75, "magnetic_order": "none", "dimensions_of_bonding": 3, "is_polar": false, "nearest_neighbours_Å": {"La–La": 3.13, "La–Al": 3.17, "La–Zn": 3.19}, "neighbours": {"La1": "7 Al at 3.24 to 3.54 Å and 5 La at 3.45 to 3.84 Å", "La2": "4 Al (1 at 3.17, 2 at 3.40 and 1 at 3.47 Å), 3 Zn (1 at 3.33 and 2 at 3.34 Å) and 7 La at 3.55 to 4.04 Å", "La3": "8 La at 3.13 to 4.04 Å and 3 Al (2 at 3.27 and 1 at 3.40 Å)", "La4": "6 La at 3.13 to 3.66 Å, 1 Zn at 3.19 Å and 4 Al (2 at 3.26, 1 at 3.27 and 1 at 3.65 Å)", "La5": "3 Zn (2 at 3.23 and 1 at 3.25 Å), 4 Al (1 at 3.24, 2 at 3.37 and 1 at 3.88 Å) and 7 La at 3.58 to 3.91 Å", "La6": "5 Al at 3.19 to 3.43 Å, 1 Zn at 3.27 Å and 5 La (2 at 3.55, 2 at 3.68 and 1 at 3.81 Å)", "Zn": "8 La at 3.19 to 3.34 Å", "Al1 and Al3": "8 La at 3.17 to 3.47 Å and 2 Al at 3.39 Å", "Al2": "11 La at 3.26 to 3.88 Å and 1 Al at 3.75 Å [anticuboctahedron]"}, "shortest_distances_of_other_pairs_Å": {"Zn–Zn": 3.69, "Zn–Al": 3.96}, "lowest_mixture_of_other_formulas": [{"formula": "LaAl", "space_group": "Cmcm", "share_of_atoms": 0.5, "formation_energy_eV_per_atom": -0.466, "structure_is_from": "the Materials Project"}, {"formula": "La2Zn", "space_group": "I4/mmm", "share_of_atoms": 0.3, "formation_energy_eV_per_atom": -0.242, "structure_is_by_analogy": true}, {"formula": "La3Al", "space_group": "P6_3/mmc", "share_of_atoms": 0.2, "formation_energy_eV_per_atom": -0.259, "structure_is_from": "the Materials Project"}], "energy_above_that_mixture_meV_per_atom": 48}, "notes_on_the_results": {"notes": ["DFT reaches this structure both by itself and after a learned potential has taken the relaxation's first steps. No distortion of lower symmetry was looked for, except any that an order of spins or orbitals brings, so the crystal may be unstable against one.", "No lower state came from starting with parallel or opposed spins."]}, "run_times": {"relaxation_and_ground_state": ["The learned potential PET-MAD, first guess at the structure, which DFT may not use (20 atoms): 11 s on 4 vCPUs (Intel Xeon).", "r²SCAN single point, 2 runs (20 atoms, 18 k-points, spin-polarised): 57 to 61 s each on 4 vCPUs (AMD EPYC).", "r²SCAN single point, 20 runs (20 atoms): from 10 s (60 k-points, light settings) to 41 s (60 k-points, spin-polarised, light settings) on 16 vCPUs (AMD EPYC), summing to 9.6 min.", "r²SCAN relaxation, 2 runs (20 atoms): 26 s (32 k-points, 7 steps) and 41 s (72 k-points, 9 steps) on 16 vCPUs (AMD EPYC).", "r²SCAN single point with band energies (20 atoms, 84 k-points, bands at 141 k-points): 40 s on 16 vCPUs (AMD EPYC).", "Together these used 3.2 vCPU-hours."]}}